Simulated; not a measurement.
{"formula": "Ba3SrTi4O12", "space_group": "I4mm", "property": "core-level binding energy in X-ray photoemission", "of": {"line": "Sr 3d5/2"}, "method": {"name": "HSE06 without the valence electrons' spin–orbit coupling, with a core electron taken out of one atom in a supercell of 80 atoms, and the valence electrons relaxed (ΔSCF)", "program": "dft", "known_error": "In our tests without moments, this calculation in HSE06 put 15 measured lines of elements past Ti too low by 0.4 to 2.8 eV, so only differences between one element's crystals should be set against measurements."}, "notes": ["The hole leaves the supercell charged. The DFT code adds 0.38 eV for its periodic images, with the electrons' permittivity of 5.1 to 5.7 that it gives in r²SCAN.", "Counted from the valence band's top, an energy tells as much of that top as of the atom's charge, and a spectrum that is counted from the Fermi level would lie higher.", "The energies are the calculation's own, with no measured line to set their scale. In the supercell, the DFT code's search for a lower state of the electrons was off. Satellites, vibrations and surfaces are left out.", "The remaining notes are on the crystal's structure and ground state.", "The gap in r²SCAN is typically 20 to 30% too narrow, by our tests."], "structure": {"cell": {"a": 7.912, "c": 8.123}, "sites": [["Ba", "2a", 0, 0, 0], ["Ba", "4b", 0, 0.5, 0.0006], ["Sr", "2a", 0, 0, 0.5089], ["Ti", "8c", 0.2492, 0.2492, 0.2591], ["O", "8c", 0.2466, 0.2466, 0.4848], ["O", "8d", 0.2476, 0, 0.7399], ["O", "8d", 0.2492, 0, 0.2408]], "relaxed_in": "r²SCAN", "starting_structure": "an ordered model of a disordered alloy, made by putting other elements into a structure from the Materials Project or the Crystallography Open Database and relaxing it with the learned potential PET-OMat"}, "values": {"binding_energy_from_the_valence_band_top_eV": 129.9, "counted_from": "the valence band's top"}, "ground_state": {"method": "r²SCAN", "program": "dft", "energy_above_hull_meV_per_atom": 6, "magnetic_order": "none"}, "notes_on_the_results": {"notes": ["The same calculation in plain r²SCAN gives 131.98 eV. Part of that difference is the core's own, and alike in all of the element's crystals."]}, "run_times": {"this_property": ["HSE06 single point (20 atoms, 36 k-points): 35 s on 16 vCPUs (AMD EPYC).", "r²SCAN DFPT permittivity and Born charges with their ground state (20 atoms, 72 k-points, further k-points of its own for the field's response): 20 s on 16 vCPUs (AMD EPYC).", "pydefect, image-charge correction: 2 s on 4 vCPUs (AMD EPYC).", "HSE06 ΔSCF core-level binding energy from a ground state and a spin-polarised core-hole run (80 atoms, 9 k-points): 13 min on 32 vCPUs (AMD EPYC).", "r²SCAN single point (20 atoms, 36 k-points): 12 s on 4 vCPUs (AMD EPYC).", "r²SCAN ΔSCF core-level binding energy from a ground state and a spin-polarised core-hole run (80 atoms, 9 k-points): 85 s on 16 vCPUs (AMD EPYC).", "Together these used 7.7 vCPU-hours."]}}